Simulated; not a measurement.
{"formula": "K2Zr(BO3)2", "space_group": "R-3m", "property": "point defect", "of": {"defect": "Ba on K's site"}, "method": {"name": "HSE06 supercell at one k-point, with the atoms held where r²SCAN left them after a search in PBEsol, and corrected for its size", "program": "VASP 6.6.1, with our DFT code for the band gap and the permittivities, and pydefect 0.10.1 for the correction"}, "notes": ["Charges from +1 to −1 were calculated, in a supercell of 66 atoms whose images lie 10.0 Å apart. There, at one mean-value k-point, away from Γ, VASP relaxed eleven defect structures with PBEsol, and then, with r²SCAN, the best at each charge that the defect held. A relaxation stops, often at its first step in the second functional, once it is predicted to gain under 4 meV more in the first or 8 meV in the second, and that gain is counted. One that runs out of steps may have up to 50 meV left. The size correction (after Kumagai and Oba) uses a static permittivity of 7.7 to 9.7 by axis.", "This Ba has its usual valence at a charge of +1, so at −1 the last electrons may be trapped on the host's atoms beside it. Only the nearest neighbours are listed, so longer bonds may be left out.", "The remaining notes are on the crystal's structure and ground state.", "The gap in r²SCAN is typically 20 to 30% too narrow, by our tests."], "caution": "Some of these results are doubtful; see the notes after them.", "structure": {"cell": {"a": 5.297, "c": 17.456}, "sites": [["K", "6c", 0, 0, 0.21], ["Zr", "3a", 0, 0, 0], ["B", "6c", 0, 0, 0.404], ["O", "18h", 0.15, 0.85, 0.5955]], "relaxed_in": "r²SCAN", "starting_structure": "a measured one from the Crystallography Open Database"}, "values": {"host_band_gap_eV": 5.3, "stable_charges": null, "transition_levels": [{"charges": "+1/-1", "above_valence_band_eV": null, "below_conduction_band_eV": null}]}, "ground_state": {"method": "r²SCAN", "program": "our DFT code", "energy_above_hull_meV_per_atom": 0, "magnetic_order": "none"}, "notes_on_the_results": {"notes": ["VASP then ran HSE06 on three of the defect's structures and on the perfect cell, with the atoms held. Those are the states that were stable in r²SCAN or might become so, and the hybrid hasn't tested any other charge. The valence-band top is the perfect cell's highest level, moved by r²SCAN's step from its k-point to the true top, and the gap of 5.3 eV is HSE06's by our DFT code.", "As the Fermi level rises through the gap, the defect's charge seems to go from +1 to −1. (+1/−1) isn't settled: at a charge of 0, the study in r²SCAN, with self-interaction taken out, traps its electron, and the hybrid binds it less than that study does, and by under 0.6 eV if at all, on a structure from that study. Whatever that state's energy, the charges +1 and −1 cross 4.93 eV above the valence-band top and 0.37 eV below the conduction-band bottom, so the donor level is at least that deep. The charge of −1 may not be stable at all, since the state at a charge of 0 may lie lower.", "Counting from the valence-band top, the study from r²SCAN's energies, in the same gap, has (+1/0) at 4.41 eV; (0/−1) unsettled at 5.21 eV. That study's energy at a charge of 0 isn't plain r²SCAN's, whose self-interaction tends to spread a carrier. The trapped electron's energy is taken from its orbital, as calculated in the same structure without that carrier.", "At a charge of +1, it has 9 O at 2.76 to 2.87 Å, 4 B at 3.18 to 3.37 Å and 3 K at 3.50 Å, where K had 9 O at 2.80 to 2.95 Å, 4 B at 3.19 to 3.39 Å and 3 K at 3.41 Å. At a charge of −1, it has 9 O at 2.74 to 2.91 Å, 3 B at 3.16 Å and 3 K at 3.50 to 3.56 Å, where K had 9 O at 2.80 to 2.95 Å, 4 B at 3.19 to 3.39 Å and 3 K at 3.41 Å (of which 1 B is now 4.00 Å away), and 2 B atoms have moved 0.7 Å off their sites.", "With self-interaction taken out, the study in r²SCAN traps an electron 0.89 eV from the conduction-band bottom, at a charge of 0. Methods can differ by half an eV or more on such a carrier, even on one structure.", "At a charge of −1 the extra electrons spread widely from each of the search's usual starting structures that settled in PBEsol, whose conduction band lies too low. So four distorted starting structures were relaxed again at a k-point where that band lies 0.26 eV higher. The lowest structure that kept those electrons localised was relaxed in r²SCAN at the usual k-point, and kept them there too.", "These further numbers aren't settled. A state at a charge of 0 isn't counted, since a carrier is bound less than in r²SCAN with its self-interaction taken out. If it is counted, then by HSE06's own states, at +1, 0 and −1, the metastable (+1/0) lies 0.15 eV below the conduction-band bottom.", "HSE06 often makes so wide a gap too narrow, by a few tenths of an eV or, in the widest, by over 2 eV, so levels may lie further from one edge or both than is given, and one just inside the true gap may be missed."], "on_the_method": {"known_error": "Twenty donors' levels were 0.13 eV from measured ones on average, but the eight deeper than 0.1 eV were 0.3 off and the worst 1.2."}}, "run_times": {"this_property": ["Our DFT code, r²SCAN single point (11 atoms, 108 k-points): 6 s on 4 vCPUs (Intel Xeon).", "Our DFT code, HSE06 single point with band energies (11 atoms, 50 k-points, bands at 1 k-point): 9 s on 16 vCPUs (AMD EPYC).", "Our DFT code, r²SCAN single point with band energies (11 atoms, 196 k-points, bands at 4 k-points): 6 s on 4 vCPUs (Intel Xeon).", "Our DFT code, r²SCAN DFPT Γ-point phonons, permittivity and Born charges with their ground state (11 atoms, 108 k-points, further k-points of its own for the field's response): 14 s on 16 vCPUs (Intel Xeon).", "pydefect, finite-size charge corrections, 20 runs: 2 to 5 s each on 4 vCPUs (AMD EPYC), summing to 55 s.", "Its runs, timed or not, include those on the perfect crystal, and the semilocal search for the defect's structures."]}}